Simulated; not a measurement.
{"formula": "Li6FeO4", "space_group": "P4_2/nmc", "property": "refractive index and optical absorption", "method": {"name": "r²SCAN+U by independent particles, moved to HSE06's gap, without excitons, local fields, phonons or spin–orbit coupling", "program": "dft", "known_error": "We have no test on magnets, and in our tests on 54 other crystals with direct gaps over 1.2 eV, it missed the refractive index measured below the gap by 3% on average."}, "notes": ["In a magnet one shift for all transitions is crude, and those within an ion's own shell, which colour many such crystals, are missing.", "The onsets share the error of HSE06's gap. In our tests on 44 magnetic insulators of 3d metals, HSE06 missed the measured gap, mostly an edge of absorption, by 0.7 eV on average, and was usually too wide.", "The remaining notes are on the crystal's structure and ground state.", "In our tests on oxides, the gap in r²SCAN with a U missed measured ones by 0.5 eV on average, and was about as often too wide as too narrow.", "r²SCAN+U can choose the wrong magnetic order, or give one to a crystal that really has none."], "caution": "The crystal's structure or ground state is in some doubt; see the notes after the results.", "structure": {"origin_choice": 2, "cell": {"a": 6.584, "c": 4.585}, "sites": [["Li", "4d", 0.25, 0.25, 0.2003], ["Li", "8f", 0.5353, 0.4647, 0.25], ["Fe", "2a", 0.75, 0.25, 0.75], ["O", "8g", 0.25, 0.0173, 0.4605]], "relaxed_in": "r²SCAN+U (U = 2.5 eV on Fe)", "starting_structure": "a calculated one from the Materials Project"}, "values": {"refractive_index_at_long_wavelengths": 1.74, "electronic_permittivity": 3.01, "refractive_index_at_589_nm": 1.77, "refractive_index_at_589_nm_by_polarisation": {"across c": 1.76, "along c": 1.79}, "birefringence_at_long_wavelengths": 0.016, "birefringence_at_589_nm": 0.025, "abbe_number": 29, "onset_of_direct_absorption_at_1_per_μm_eV": 3.52, "onset_above_band_gap_eV": 0.6, "onset_of_direct_absorption_at_10_per_μm_eV": 6.1, "direct_absorption_at_589_nm_per_μm": 0, "efficiency_of_an_ideal_solar_cell_0.5_μm_thick_by_direct_absorption_percent": 1.2}, "ground_state": {"method": "r²SCAN+U", "program": "dft", "energy_above_hull_meV_per_atom": 37, "magnetic_order": "ferromagnetic", "kind_of_order_is_decided_in_this_method": false}, "notes_on_the_results": {"notes": ["Every transition is moved up by 0.58 eV, which makes the least direct gap 3.25 eV, as in HSE06. The band gap in HSE06 is 2.92 eV, and without a phonon or the flip of a spin nothing is absorbed between the two.", "The transition across r²SCAN+U's least direct gap, at Γ, is forbidden or nearly so: its Kane energy 2|p|²/m is under 0.01 eV. The first transition at that point whose mean Kane energy is 1 eV or more lies 1.30 eV higher.", "Some polarisation reaches 1 per μm at 3.47 eV, and at 4.00 eV all of them do, a spread of 0.53 eV. By axis, it is first reached at 4.00 eV across c and 3.47 eV along c.", "Up to 10 eV, the mean ε₂, smoothed by 0.1 eV, has peaks of 0.41 at 3.7 eV and 3.3 at 8.5 eV.", "Sunlight (AM1.5G) offers 2.3 mA/cm² above the band gap of 2.92 eV, of which a film 500 nm thick on a mirror, with no reflection at its front, absorbs 0.5 by direct transitions. With only the radiative loss of a perfect absorber with that gap, a film's efficiency would be 1.2%.", "The remaining notes are on the crystal's structure and ground state.", "The lowest calculated mixture of competing phases rests on the fitted energy of Fe, with which that metal's compounds are usually off by 0.1 eV for each of its atoms, and seldom by over 0.3. Alloys and other metal-rich compounds of Fe are left out in r²SCAN+U, and one of them might lower the mixture.", "The magnetic order is undecided, since the lowest states are too close to rank with confidence.", "The gap depends on the order: in r²SCAN+U and on the same k-points, another state, with opposed spins and no net moment, has a gap that is 0.26 eV wider."]}, "run_times": {"this_property": ["HSE06 single point with band energies (22 atoms, 54 k-points, bands at 5 k-points, spin-polarised): 85 s on 16 vCPUs (Intel Xeon).", "r²SCAN+U single point with independent-particle optics (22 atoms, 192 k-points, 96-point k-mesh for the optics, 123 bands, k·p interpolation between the k-points, spin-polarised): 45 s on 16 vCPUs (Intel Xeon).", "r²SCAN+U single point with independent-particle optics (22 atoms, 192 k-points, 1 k-point for the optics, 41 empty bands, spin-polarised): 40 s on 16 vCPUs (Intel Xeon).", "Together these used 45 vCPU-minutes."]}}